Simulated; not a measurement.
{"material": "amorphous NdScO₃ on 4H-SiC", "family": "amorphous insulators on GaN and silicon carbide", "design": {"channel": "4H-SiC", "host": "Sc", "guest": "Nd", "share": 0.5, "nitrogen": 0}, "what": "one periodic stack of amorphous NdScO₃ and 4H-SiC(0001), with two interfaces", "formula": "Nd19Sc19C120H24O69Si120", "method": "Quenched from the melt with the learned potential PET-MAD, and partly relaxed in r²SCAN (our DFT code) with the channel's inner planes held. The barriers use this stack's line-up, HSE06 edges for the channel, and dielectric-dependent PBE0 edges for the vibrating glass. The channel is two mirrored halves, whose backs are capped with hydrogen and face each other across a gap.", "check_against_measurements": {"summary": "Barriers for holes were compared with 18 photoemission values from three groups, mostly of simple oxides on GaN. A change of insulator within one group's values was 0.63 eV off, against 1.03 eV for predicting no change, but among the metal oxides alone it was hardly better than predicting no change. Barriers for electrons failed the same check (1.6 eV off, no better than no change), and oxynitrides, the interface's own dipole and the other properties are unchecked.", "properties": {"barrier for holes": {"bar": "missed, with an error in a change of 0.63 eV, where 0.5 was allowed and predicting no change gives 1.03", "least_change_taken_as_resolved": "0.65 eV"}}, "failed": {"barrier for electrons": "an error in a change of 1.63 eV, against a bar of 0.50 and 1.60 for predicting no change"}}, "known_limit": "Against 12 measured cases on GaN and SiC, ten of this method's conduction edges were within about 0.8 eV, as often high as low. MgO's was about 3 eV too low, and that of an oxide of Al and Ti 1.5 eV too high. So a change in the barrier for electrons between insulators was no better than predicting none. Where our DFT code holds a lanthanide's 4f shell in the core, it uses pslibrary's PAW files with an added f projector. That projector was set by agreement with VASP, so a repeat in VASP isn't wholly independent.", "caveats": ["The learned potential treated Nd as La. DFT has Nd with its 4f shell in the core, so the edges leave out any 4f levels.", "By our own rule, a cell is partly crystallised if its cations' strongest Bragg peak is over half a perfect crystal's. Glassy ones have 0.15 to 0.4 of it, and some lie between.", "The hybrid's gaps of these glasses can miss those of real films by about 2 eV either way. Silica's is 9.9 eV against a measured 8.9 (Afanas'ev and Stesmans, 2000), and MgO's barriers on GaN are 2.3 eV for holes and 0.1 for electrons, against a measured 1.2 and 2.8 (Supardan and colleagues, 2019)."], "quench_ps": 13.8, "partly_crystallised": false, "strongest_bragg_peak_of_the_cations": 0.384, "barriers_ev": {"electrons": 0.323, "holes": 1.902}, "r2scan_gap_at_one_k_point_ev": 0.956, "largest_force_left_ev_angstrom": 0.3, "structure_from_learned_potential": {"lattice_angstrom": [[9.228, 5.328, 0.0], [-9.228, 5.328, 0.0], [0.0, 0.0, 45.381]], "sites_fractional": [["Si", 0.9994, 0.5, 0.6048], ["Si", 0.1697, 0.8339, 0.6047], ["Si", 0.0021, 0.0029, 0.6044], ["Si", 0.1735, 0.3368, 0.6065], ["Si", 0.3392, 0.6698, 0.6042], ["Si", 0.3335, 0.1662, 0.6037], ["Si", 0.5015, 0.5051, 0.6042], ["Si", 0.6697, 0.8354, 0.6042], ["Si", 0.4982, 0.9982, 0.6027], ["Si", 0.6581, 0.3308, 0.6027], ["Si", 0.8308, 0.6632, 0.6051], ["Si", 0.838, 0.1707, 0.6047], ["C", 0.1678, 0.667, 0.591], ["C", 0.3329, 0.0, 0.5899], ["C", 0.1678, 0.1685, 0.5908], ["C", 0.3344, 0.5014, 0.5903], ["C", 0.5035, 0.835, 0.5894], ["C", 0.4956, 0.335, 0.5892], ["C", 0.669, 0.6686, 0.5905], ["C", 0.836, 0.003, 0.5905], ["C", 0.6679, 0.1668, 0.5905], ["C", 0.8314, 0.4983, 0.5907], ["C", 0.0, 0.8324, 0.5916], ["C", 0.0048, 0.3355, 0.5915], ["Si", 0.1667, 0.6666, 0.5489], ["Si", 0.3329, 0.9998, 0.5482], ["Si", 0.1668, 0.1674, 0.5488], ["Si", 0.3331, 0.4997, 0.5487], ["Si", 0.5007, 0.8334, 0.5482], ["Si", 0.4987, 0.3337, 0.5481], ["Si", 0.6671, 0.6669, 0.5486], ["Si", 0.8337, 0.0007, 0.5486], ["Si", 0.6672, 0.1665, 0.5485], ["Si", 0.8331, 0.5, 0.5487], ["Si", 0.9998, 0.833, 0.549], ["Si", 0.0012, 0.3337, 0.5491], ["C", 0.1667, 0.5, 0.5346], ["C", 0.3333, 0.8333, 0.5346], ["C", 0.1667, 1.0, 0.5346], ["C", 0.3333, 0.3333, 0.5346], ["C", 0.5, 0.6667, 0.5346], ["C", 0.5, 0.1667, 0.5346], ["C", 0.6667, 0.5, 0.5346], ["C", 0.8333, 0.8333, 0.5346], ["C", 0.6667, 1.0, 0.5346], ["C", 0.8333, 0.3333, 0.5346], ["C", 0.0, 0.6667, 0.5346], ["C", 0.0, 0.1667, 0.5346], ["Si", 0.1667, 0.5, 0.4929], ["Si", 0.3333, 0.8333, 0.4929], ["Si", 0.1667, 1.0, 0.4929], ["Si", 0.3333, 0.3333, 0.4929], ["Si", 0.5, 0.6667, 0.4929], ["Si", 0.5, 0.1667, 0.4929], ["Si", 0.6667, 0.5, 0.4929], ["Si", 0.8333, 0.8333, 0.4929], ["Si", 0.6667, 1.0, 0.4929], ["Si", 0.8333, 0.3333, 0.4929], ["Si", 0.0, 0.6667, 0.4929], ["Si", 0.0, 0.1667, 0.4929], ["C", 0.1667, 0.6667, 0.479], ["C", 0.3333, 0.0, 0.479], ["C", 0.1667, 0.1667, 0.479], ["C", 0.3333, 0.5, 0.479], ["C", 0.5, 0.8333, 0.479], ["C", 0.5, 0.3333, 0.479], ["C", 0.6667, 0.6667, 0.479], ["C", 0.8333, 0.0, 0.479], ["C", 0.6667, 0.1667, 0.479], ["C", 0.8333, 0.5, 0.479], ["C", 0.0, 0.8333, 0.479], ["C", 0.0, 0.3333, 0.479], ["Si", 0.1667, 0.6667, 0.4374], ["Si", 0.3333, 0.0, 0.4374], ["Si", 0.1667, 0.1667, 0.4374], ["Si", 0.3333, 0.5, 0.4374], ["Si", 0.5, 0.8333, 0.4374], ["Si", 0.5, 0.3333, 0.4374], ["Si", 0.6667, 0.6667, 0.4374], ["Si", 0.8333, 0.0, 0.4374], ["Si", 0.6667, 0.1667, 0.4374], ["Si", 0.8333, 0.5, 0.4374], ["Si", 0.0, 0.8333, 0.4374], ["Si", 0.0, 0.3333, 0.4374], ["C", 1.0, 0.5, 0.4237], ["C", 0.1667, 0.8333, 0.4237], ["C", 0.0, 0.0, 0.4237], ["C", 0.1667, 0.3333, 0.4237], ["C", 0.3333, 0.6667, 0.4237], ["C", 0.3333, 0.1667, 0.4237], ["C", 0.5, 0.5, 0.4237], ["C", 0.6667, 0.8333, 0.4237], ["C", 0.5, 1.0, 0.4237], ["C", 0.6667, 0.3333, 0.4237], ["C", 0.8333, 0.6667, 0.4237], ["C", 0.8333, 0.1667, 0.4237], ["Si", 1.0, 0.5, 0.3819], ["Si", 0.1667, 0.8333, 0.3819], ["Si", 0.0, 0.0, 0.3819], ["Si", 0.1667, 0.3333, 0.3819], ["Si", 0.3333, 0.6667, 0.3819], ["Si", 0.3333, 0.1667, 0.3819], ["Si", 0.5, 0.5, 0.3819], ["Si", 0.6667, 0.8333, 0.3819], ["Si", 0.5, 1.0, 0.3819], ["Si", 0.6667, 0.3333, 0.3819], ["Si", 0.8333, 0.6667, 0.3819], ["Si", 0.8333, 0.1667, 0.3819], ["C", 0.1667, 0.6667, 0.368], ["C", 0.3333, 0.0, 0.368], ["C", 0.1667, 0.1667, 0.368], ["C", 0.3333, 0.5, 0.368], ["C", 0.5, 0.8333, 0.368], ["C", 0.5, 0.3333, 0.368], ["C", 0.6667, 0.6667, 0.368], ["C", 0.8333, 0.0, 0.368], ["C", 0.6667, 0.1667, 0.368], ["C", 0.8333, 0.5, 0.368], ["C", 0.0, 0.8333, 0.368], ["C", 0.0, 0.3333, 0.368], ["H", 0.1667, 0.6667, 0.3445], ["H", 0.3333, 0.0, 0.3445], ["H", 0.1667, 0.1667, 0.3445], ["H", 0.3333, 0.5, 0.3445], ["H", 0.5, 0.8333, 0.3445], ["H", 0.5, 0.3333, 0.3445], ["H", 0.6667, 0.6667, 0.3445], ["H", 0.8333, 0.0, 0.3445], ["H", 0.6667, 0.1667, 0.3445], ["H", 0.8333, 0.5, 0.3445], ["H", 0.0, 0.8333, 0.3445], ["H", 0.0, 0.3333, 0.3445], ["Si", 0.0082, 0.5047, 0.9996], ["Si", 0.1681, 0.8344, 0.0043], ["Si", 0.0029, 0.0013, 0.9988], ["Si", 0.1643, 0.332, 0.9984], ["Si", 0.3414, 0.6717, 0.9995], ["Si", 0.3323, 0.1681, 0.9991], ["Si", 0.5022, 0.5017, 0.9981], ["Si", 0.6704, 0.8408, 0.9996], ["Si", 0.4974, 0.0, 0.999], ["Si", 0.6609, 0.3323, 0.9991], ["Si", 0.8362, 0.6666, 0.9999], ["Si", 0.8311, 0.1728, 0.0001], ["C", 0.1729, 0.6695, 0.0145], ["C", 0.3343, 0.0035, 0.0142], ["C", 0.1669, 0.1676, 0.0134], ["C", 0.3341, 0.5001, 0.0124], ["C", 0.5036, 0.8375, 0.0141], ["C", 0.4979, 0.3352, 0.0136], ["C", 0.6686, 0.6697, 0.0128], ["C", 0.837, 0.0052, 0.0132], ["C", 0.6624, 0.1673, 0.0137], ["C", 0.8347, 0.4987, 0.0129], ["C", 0.9996, 0.8339, 0.0143], ["C", 0.0016, 0.336, 0.0139], ["Si", 0.1678, 0.6669, 0.0559], ["Si", 0.3337, 0.0008, 0.0558], ["Si", 0.1666, 0.1671, 0.055], ["Si", 0.3335, 0.4996, 0.0547], ["Si", 0.5009, 0.8342, 0.0554], ["Si", 0.4994, 0.3338, 0.0551], ["Si", 0.6666, 0.667, 0.0549], ["Si", 0.8342, 0.0011, 0.055], ["Si", 0.6657, 0.1667, 0.0552], ["Si", 0.8333, 0.4991, 0.0549], ["Si", 0.9999, 0.8336, 0.0559], ["Si", 0.0004, 0.3337, 0.0552], ["C", 0.1667, 0.5, 0.0692], ["C", 0.3333, 0.8333, 0.0692], ["C", 0.1667, 1.0, 0.0692], ["C", 0.3333, 0.3333, 0.0692], ["C", 0.5, 0.6667, 0.0692], ["C", 0.5, 0.1667, 0.0692], ["C", 0.6667, 0.5, 0.0692], ["C", 0.8333, 0.8333, 0.0692], ["C", 0.6667, 1.0, 0.0692], ["C", 0.8333, 0.3333, 0.0692], ["C", 0.0, 0.6667, 0.0692], ["C", 0.0, 0.1667, 0.0692], ["Si", 0.1667, 0.5, 0.111], ["Si", 0.3333, 0.8333, 0.111], ["Si", 0.1667, 1.0, 0.111], ["Si", 0.3333, 0.3333, 0.111], ["Si", 0.5, 0.6667, 0.111], ["Si", 0.5, 0.1667, 0.111], ["Si", 0.6667, 0.5, 0.111], ["Si", 0.8333, 0.8333, 0.111], ["Si", 0.6667, 1.0, 0.111], ["Si", 0.8333, 0.3333, 0.111], ["Si", 0.0, 0.6667, 0.111], ["Si", 0.0, 0.1667, 0.111], ["C", 0.1667, 0.6667, 0.1249], ["C", 0.3333, 0.0, 0.1249], ["C", 0.1667, 0.1667, 0.1249], ["C", 0.3333, 0.5, 0.1249], ["C", 0.5, 0.8333, 0.1249], ["C", 0.5, 0.3333, 0.1249], ["C", 0.6667, 0.6667, 0.1249], ["C", 0.8333, 0.0, 0.1249], ["C", 0.6667, 0.1667, 0.1249], ["C", 0.8333, 0.5, 0.1249], ["C", 0.0, 0.8333, 0.1249], ["C", 0.0, 0.3333, 0.1249], ["Si", 0.1667, 0.6667, 0.1665], ["Si", 0.3333, 0.0, 0.1665], ["Si", 0.1667, 0.1667, 0.1665], ["Si", 0.3333, 0.5, 0.1665], ["Si", 0.5, 0.8333, 0.1665], ["Si", 0.5, 0.3333, 0.1665], ["Si", 0.6667, 0.6667, 0.1665], ["Si", 0.8333, 0.0, 0.1665], ["Si", 0.6667, 0.1667, 0.1665], ["Si", 0.8333, 0.5, 0.1665], ["Si", 0.0, 0.8333, 0.1665], ["Si", 0.0, 0.3333, 0.1665], ["C", 1.0, 0.5, 0.1802], ["C", 0.1667, 0.8333, 0.1802], ["C", 0.0, 0.0, 0.1802], ["C", 0.1667, 0.3333, 0.1802], ["C", 0.3333, 0.6667, 0.1802], ["C", 0.3333, 0.1667, 0.1802], ["C", 0.5, 0.5, 0.1802], ["C", 0.6667, 0.8333, 0.1802], ["C", 0.5, 1.0, 0.1802], ["C", 0.6667, 0.3333, 0.1802], ["C", 0.8333, 0.6667, 0.1802], ["C", 0.8333, 0.1667, 0.1802], ["Si", 1.0, 0.5, 0.2219], ["Si", 0.1667, 0.8333, 0.2219], ["Si", 0.0, 0.0, 0.2219], ["Si", 0.1667, 0.3333, 0.2219], ["Si", 0.3333, 0.6667, 0.2219], ["Si", 0.3333, 0.1667, 0.2219], ["Si", 0.5, 0.5, 0.2219], ["Si", 0.6667, 0.8333, 0.2219], ["Si", 0.5, 1.0, 0.2219], ["Si", 0.6667, 0.3333, 0.2219], ["Si", 0.8333, 0.6667, 0.2219], ["Si", 0.8333, 0.1667, 0.2219], ["C", 0.1667, 0.6667, 0.2358], ["C", 0.3333, 0.0, 0.2358], ["C", 0.1667, 0.1667, 0.2358], ["C", 0.3333, 0.5, 0.2358], ["C", 0.5, 0.8333, 0.2358], ["C", 0.5, 0.3333, 0.2358], ["C", 0.6667, 0.6667, 0.2358], ["C", 0.8333, 0.0, 0.2358], ["C", 0.6667, 0.1667, 0.2358], ["C", 0.8333, 0.5, 0.2358], ["C", 0.0, 0.8333, 0.2358], ["C", 0.0, 0.3333, 0.2358], ["H", 0.1667, 0.6667, 0.2594], ["H", 0.3333, 0.0, 0.2594], ["H", 0.1667, 0.1667, 0.2594], ["H", 0.3333, 0.5, 0.2594], ["H", 0.5, 0.8333, 0.2594], ["H", 0.5, 0.3333, 0.2594], ["H", 0.6667, 0.6667, 0.2594], ["H", 0.8333, 0.0, 0.2594], ["H", 0.6667, 0.1667, 0.2594], ["H", 0.8333, 0.5, 0.2594], ["H", 0.0, 0.8333, 0.2594], ["H", 0.0, 0.3333, 0.2594], ["O", 0.0533, 0.9272, 0.8979], ["Nd", 0.7815, 0.3921, 0.673], ["O", 0.1099, 0.6677, 0.7685], ["Sc", 0.6835, 0.6827, 0.9409], ["O", 0.3338, 0.1618, 0.6403], ["O", 0.3561, 0.9408, 0.8516], ["O", 0.8652, 0.5271, 0.718], ["Nd", 0.6242, 0.6931, 0.685], ["O", 0.4873, 0.989, 0.639], ["Sc", 0.5062, 0.8644, 0.9331], ["O", 0.5051, 0.5159, 0.6404], ["O", 0.99, 0.3571, 0.9116], ["O", 0.6718, 0.2506, 0.7485], ["O", 0.7606, 0.6147, 0.9075], ["Nd", 0.1895, 0.5977, 0.6747], ["O", 0.5532, 0.5674, 0.8164], ["O", 0.4778, 0.345, 0.7635], ["O", 0.8895, 0.0779, 0.8786], ["Nd", 0.3327, 0.4262, 0.7347], ["Sc", 0.6494, 0.0599, 0.8019], ["O", 0.1524, 0.3243, 0.9625], ["O", 0.355, 0.1104, 0.905], ["O", 0.8628, 0.1978, 0.7942], ["Nd", 0.9447, 0.3832, 0.7514], ["O", 0.3884, 0.6274, 0.7066], ["O", 0.0491, 0.8284, 0.8304], ["Nd", 0.8403, 0.459, 0.9325], ["O", 0.1897, 0.3376, 0.6432], ["O", 0.0901, 0.4004, 0.7075], ["Sc", 0.4666, 0.2922, 0.9301], ["O", 0.9915, 0.4957, 0.6409], ["O", 0.64, 0.1518, 0.6876], ["O", 0.4737, 0.0927, 0.7971], ["O", 0.7724, 0.7764, 0.8611], ["O", 0.6482, 0.635, 0.7393], ["O", 0.6357, 0.9069, 0.6982], ["Sc", 0.8734, 0.8608, 0.8229], ["Sc", 0.9931, 0.6412, 0.8084], ["Nd", 0.012, 0.0957, 0.7679], ["O", 0.9324, 0.8698, 0.6985], ["O", 0.4767, 0.986, 0.9635], ["Sc", 0.6608, 0.0667, 0.7276], ["O", 0.5928, 0.7507, 0.9084], ["Nd", 0.3398, 0.7678, 0.7441], ["O", 0.0303, 0.0688, 0.821], ["O", 0.01, 0.9954, 0.9631], ["O", 0.6285, 0.316, 0.8999], ["Nd", 0.981, 0.7569, 0.738], ["Sc", 0.529, 0.1241, 0.877], ["O", 0.1493, 0.3456, 0.7713], ["Sc", 0.4213, 0.136, 0.7581], ["Nd", 0.2772, 0.4986, 0.8157], ["O", 0.6728, 0.8492, 0.9632], ["Nd", 0.6191, 0.3833, 0.8115], ["O", 0.8809, 0.1464, 0.7307], ["O", 0.1001, 0.3272, 0.8496], ["O", 0.6745, 0.8435, 0.6403], ["O", 0.0428, 0.6363, 0.8898], ["Sc", 0.6642, 0.4486, 0.7386], ["O", 0.363, 0.2094, 0.8396], ["O", 0.8286, 0.6602, 0.6421], ["Nd", 0.0203, 0.1735, 0.6827], ["O", 0.3303, 0.1587, 0.9632], ["Sc", 0.2606, 0.7406, 0.8678], ["O", 0.3122, 0.7822, 0.9125], ["Sc", 0.6182, 0.7242, 0.7751], ["O", 0.175, 0.7893, 0.7027], ["O", 0.2474, 0.2229, 0.6986], ["O", 0.0055, 0.0039, 0.6409], ["O", 0.6273, 0.3217, 0.6377], ["O", 0.0341, 0.5241, 0.9644], ["Nd", 0.1905, 0.1655, 0.8745], ["O", 0.2117, 0.0313, 0.7732], ["O", 0.3993, 0.6219, 0.7719], ["O", 0.5149, 0.5059, 0.9615], ["O", 0.8414, 0.1718, 0.6416], ["O", 0.1224, 0.5924, 0.832], ["Sc", 0.276, 0.0166, 0.8183], ["O", 0.8304, 0.5436, 0.8414], ["Nd", 0.9293, 0.4111, 0.8645], ["Sc", 0.391, 0.3385, 0.6643], ["O", 0.3538, 0.6776, 0.6395], ["O", 0.3569, 0.6805, 0.9639], ["O", 0.8223, 0.1844, 0.9648], ["O", 0.8471, 0.8388, 0.7798], ["O", 0.599, 0.918, 0.7663], ["Sc", 0.6589, 0.0086, 0.6604], ["O", 0.3589, 0.3771, 0.9043], ["O", 0.643, 0.3312, 0.9634], ["O", 0.8132, 0.523, 0.779], ["O", 0.8431, 0.6684, 0.964], ["O", 0.3778, 0.64, 0.8616], ["Sc", 0.9277, 0.7329, 0.8777], ["O", 0.556, 0.4177, 0.6965], ["O", 0.7194, 0.9483, 0.8281], ["O", 0.4287, 0.003, 0.7282], ["Nd", 0.2289, 0.5123, 0.9271], ["Sc", 0.9938, 0.8317, 0.6605], ["Nd", 0.5506, 0.5617, 0.8719], ["O", 0.605, 0.0112, 0.8993], ["Nd", 0.2006, 0.9205, 0.9345], ["O", 0.1726, 0.8385, 0.6415], ["Sc", 0.6909, 0.9138, 0.8736], ["Nd", 0.3593, 0.0151, 0.6787], ["O", 0.6954, 0.2, 0.8432], ["Sc", 0.9168, 0.1555, 0.8351], ["Nd", 0.9345, 0.1268, 0.9318]]}, "structure_after_r2scan": {"lattice_angstrom": [[9.228, 5.328, 0.0], [-9.228, 5.328, 0.0], [0.0, 0.0, 45.381]], "sites_fractional": [["Si", 0.9997, 0.5009, 0.6045], ["Si", 0.1718, 0.834, 0.6041], ["Si", 0.0034, 0.0014, 0.6056], ["Si", 0.1721, 0.3352, 0.6064], ["Si", 0.3366, 0.667, 0.6047], ["Si", 0.3357, 0.1672, 0.6044], ["Si", 0.5023, 0.5035, 0.6044], ["Si", 0.669, 0.8323, 0.6035], ["Si", 0.4996, 0.9972, 0.6025], ["Si", 0.6631, 0.3323, 0.6035], ["Si", 0.8329, 0.6649, 0.6055], ["Si", 0.8368, 0.1686, 0.6049], ["C", 0.1683, 0.6665, 0.5906], ["C", 0.335, 0.0013, 0.59], ["C", 0.1685, 0.1672, 0.5913], ["C", 0.3347, 0.5001, 0.5906], ["C", 0.5023, 0.8325, 0.5896], ["C", 0.4984, 0.3344, 0.5899], ["C", 0.6695, 0.6669, 0.5904], ["C", 0.8368, 0.0016, 0.591], ["C", 0.6686, 0.1662, 0.5905], ["C", 0.8331, 0.4999, 0.5906], ["C", 0.0017, 0.8331, 0.5916], ["C", 0.0037, 0.3346, 0.5918], ["Si", 0.1668, 0.6665, 0.5488], ["Si", 0.3334, 0.0004, 0.5483], ["Si", 0.1669, 0.167, 0.5491], ["Si", 0.3331, 0.4995, 0.5489], ["Si", 0.5002, 0.8328, 0.5483], ["Si", 0.4991, 0.3335, 0.5485], ["Si", 0.6671, 0.6663, 0.5486], ["Si", 0.8341, 0.0005, 0.5489], ["Si", 0.6673, 0.1665, 0.5487], ["Si", 0.8333, 0.5004, 0.5488], ["Si", 1.0, 0.833, 0.5492], ["Si", 0.0009, 0.3334, 0.5492], ["C", 0.1667, 0.5, 0.5346], ["C", 0.3333, 0.8333, 0.5346], ["C", 0.1667, 1.0, 0.5346], ["C", 0.3333, 0.3333, 0.5346], ["C", 0.5, 0.6667, 0.5346], ["C", 0.5, 0.1667, 0.5346], ["C", 0.6667, 0.5, 0.5346], ["C", 0.8333, 0.8333, 0.5346], ["C", 0.6667, 1.0, 0.5346], ["C", 0.8333, 0.3333, 0.5346], ["C", 0.0, 0.6667, 0.5346], ["C", 0.0, 0.1667, 0.5346], ["Si", 0.1667, 0.5, 0.4929], ["Si", 0.3333, 0.8333, 0.4929], ["Si", 0.1667, 1.0, 0.4929], ["Si", 0.3333, 0.3333, 0.4929], ["Si", 0.5, 0.6667, 0.4929], ["Si", 0.5, 0.1667, 0.4929], ["Si", 0.6667, 0.5, 0.4929], ["Si", 0.8333, 0.8333, 0.4929], ["Si", 0.6667, 1.0, 0.4929], ["Si", 0.8333, 0.3333, 0.4929], ["Si", 0.0, 0.6667, 0.4929], ["Si", 0.0, 0.1667, 0.4929], ["C", 0.1667, 0.6667, 0.479], ["C", 0.3333, 0.0, 0.479], ["C", 0.1667, 0.1667, 0.479], ["C", 0.3333, 0.5, 0.479], ["C", 0.5, 0.8333, 0.479], ["C", 0.5, 0.3333, 0.479], ["C", 0.6667, 0.6667, 0.479], ["C", 0.8333, 0.0, 0.479], ["C", 0.6667, 0.1667, 0.479], ["C", 0.8333, 0.5, 0.479], ["C", 0.0, 0.8333, 0.479], ["C", 0.0, 0.3333, 0.479], ["Si", 0.1667, 0.6667, 0.4374], ["Si", 0.3333, 0.0, 0.4374], ["Si", 0.1667, 0.1667, 0.4374], ["Si", 0.3333, 0.5, 0.4374], ["Si", 0.5, 0.8333, 0.4374], ["Si", 0.5, 0.3333, 0.4374], ["Si", 0.6667, 0.6667, 0.4374], ["Si", 0.8333, 0.0, 0.4374], ["Si", 0.6667, 0.1667, 0.4374], ["Si", 0.8333, 0.5, 0.4374], ["Si", 0.0, 0.8333, 0.4374], ["Si", 0.0, 0.3333, 0.4374], ["C", 1.0, 0.5, 0.4237], ["C", 0.1667, 0.8333, 0.4237], ["C", 0.0, 0.0, 0.4237], ["C", 0.1667, 0.3333, 0.4237], ["C", 0.3333, 0.6667, 0.4237], ["C", 0.3333, 0.1667, 0.4237], ["C", 0.5, 0.5, 0.4237], ["C", 0.6667, 0.8333, 0.4237], ["C", 0.5, 1.0, 0.4237], ["C", 0.6667, 0.3333, 0.4237], ["C", 0.8333, 0.6667, 0.4237], ["C", 0.8333, 0.1667, 0.4237], ["Si", 1.0, 0.5, 0.3819], ["Si", 0.1667, 0.8333, 0.3819], ["Si", 0.0, 0.0, 0.3819], ["Si", 0.1667, 0.3333, 0.3819], ["Si", 0.3333, 0.6667, 0.3819], ["Si", 0.3333, 0.1667, 0.3819], ["Si", 0.5, 0.5, 0.3819], ["Si", 0.6667, 0.8333, 0.3819], ["Si", 0.5, 1.0, 0.3819], ["Si", 0.6667, 0.3333, 0.3819], ["Si", 0.8333, 0.6667, 0.3819], ["Si", 0.8333, 0.1667, 0.3819], ["C", 0.1667, 0.6667, 0.368], ["C", 0.3333, 0.0, 0.368], ["C", 0.1667, 0.1667, 0.368], ["C", 0.3333, 0.5, 0.368], ["C", 0.5, 0.8333, 0.368], ["C", 0.5, 0.3333, 0.368], ["C", 0.6667, 0.6667, 0.368], ["C", 0.8333, 0.0, 0.368], ["C", 0.6667, 0.1667, 0.368], ["C", 0.8333, 0.5, 0.368], ["C", 0.0, 0.8333, 0.368], ["C", 0.0, 0.3333, 0.368], ["H", 0.1667, 0.6667, 0.3445], ["H", 0.3333, 0.0, 0.3445], ["H", 0.1667, 0.1667, 0.3445], ["H", 0.3333, 0.5, 0.3445], ["H", 0.5, 0.8333, 0.3445], ["H", 0.5, 0.3333, 0.3445], ["H", 0.6667, 0.6667, 0.3445], ["H", 0.8333, 0.0, 0.3445], ["H", 0.6667, 0.1667, 0.3445], ["H", 0.8333, 0.5, 0.3445], ["H", 0.0, 0.8333, 0.3445], ["H", 0.0, 0.3333, 0.3445], ["Si", 0.004, 0.5016, 0.9988], ["Si", 0.1671, 0.8319, 0.0091], ["Si", 0.0019, 0.001, 0.998], ["Si", 0.1623, 0.3305, 0.9978], ["Si", 0.3412, 0.6692, 0.9989], ["Si", 0.3305, 0.1669, 0.9988], ["Si", 0.501, 0.4995, 0.9975], ["Si", 0.6691, 0.839, 0.9994], ["Si", 0.4966, 0.997, 0.9984], ["Si", 0.6607, 0.3304, 0.9984], ["Si", 0.8344, 0.663, 0.9994], ["Si", 0.8291, 0.1689, 0.9996], ["C", 0.171, 0.6666, 0.0138], ["C", 0.3331, 0.0014, 0.0138], ["C", 0.1656, 0.1664, 0.0129], ["C", 0.3328, 0.498, 0.012], ["C", 0.502, 0.8352, 0.0138], ["C", 0.4973, 0.333, 0.013], ["C", 0.6679, 0.668, 0.0124], ["C", 0.8362, 0.0029, 0.013], ["C", 0.6611, 0.165, 0.0132], ["C", 0.8333, 0.497, 0.0127], ["C", 0.9991, 0.8325, 0.0135], ["C", 0.9996, 0.3342, 0.0133], ["Si", 0.1676, 0.6657, 0.0563], ["Si", 0.3342, 0.0011, 0.0562], ["Si", 0.1663, 0.1674, 0.0547], ["Si", 0.3336, 0.4992, 0.0544], ["Si", 0.501, 0.8338, 0.0551], ["Si", 0.4991, 0.3337, 0.0548], ["Si", 0.6661, 0.6662, 0.0546], ["Si", 0.8342, 0.0011, 0.0548], ["Si", 0.6656, 0.1661, 0.0548], ["Si", 0.8325, 0.4982, 0.0547], ["Si", 0.9989, 0.8334, 0.0562], ["Si", 0.9996, 0.3331, 0.0548], ["C", 0.1667, 0.5, 0.0692], ["C", 0.3333, 0.8333, 0.0692], ["C", 0.1667, 1.0, 0.0692], ["C", 0.3333, 0.3333, 0.0692], ["C", 0.5, 0.6667, 0.0692], ["C", 0.5, 0.1667, 0.0692], ["C", 0.6667, 0.5, 0.0692], ["C", 0.8333, 0.8333, 0.0692], ["C", 0.6667, 1.0, 0.0692], ["C", 0.8333, 0.3333, 0.0692], ["C", 0.0, 0.6667, 0.0692], ["C", 0.0, 0.1667, 0.0692], ["Si", 0.1667, 0.5, 0.111], ["Si", 0.3333, 0.8333, 0.111], ["Si", 0.1667, 1.0, 0.111], ["Si", 0.3333, 0.3333, 0.111], ["Si", 0.5, 0.6667, 0.111], ["Si", 0.5, 0.1667, 0.111], ["Si", 0.6667, 0.5, 0.111], ["Si", 0.8333, 0.8333, 0.111], ["Si", 0.6667, 1.0, 0.111], ["Si", 0.8333, 0.3333, 0.111], ["Si", 0.0, 0.6667, 0.111], ["Si", 0.0, 0.1667, 0.111], ["C", 0.1667, 0.6667, 0.1249], ["C", 0.3333, 0.0, 0.1249], ["C", 0.1667, 0.1667, 0.1249], ["C", 0.3333, 0.5, 0.1249], ["C", 0.5, 0.8333, 0.1249], ["C", 0.5, 0.3333, 0.1249], ["C", 0.6667, 0.6667, 0.1249], ["C", 0.8333, 0.0, 0.1249], ["C", 0.6667, 0.1667, 0.1249], ["C", 0.8333, 0.5, 0.1249], ["C", 0.0, 0.8333, 0.1249], ["C", 0.0, 0.3333, 0.1249], ["Si", 0.1667, 0.6667, 0.1665], ["Si", 0.3333, 0.0, 0.1665], ["Si", 0.1667, 0.1667, 0.1665], ["Si", 0.3333, 0.5, 0.1665], ["Si", 0.5, 0.8333, 0.1665], ["Si", 0.5, 0.3333, 0.1665], ["Si", 0.6667, 0.6667, 0.1665], ["Si", 0.8333, 0.0, 0.1665], ["Si", 0.6667, 0.1667, 0.1665], ["Si", 0.8333, 0.5, 0.1665], ["Si", 0.0, 0.8333, 0.1665], ["Si", 0.0, 0.3333, 0.1665], ["C", 1.0, 0.5, 0.1802], ["C", 0.1667, 0.8333, 0.1802], ["C", 0.0, 0.0, 0.1802], ["C", 0.1667, 0.3333, 0.1802], ["C", 0.3333, 0.6667, 0.1802], ["C", 0.3333, 0.1667, 0.1802], ["C", 0.5, 0.5, 0.1802], ["C", 0.6667, 0.8333, 0.1802], ["C", 0.5, 1.0, 0.1802], ["C", 0.6667, 0.3333, 0.1802], ["C", 0.8333, 0.6667, 0.1802], ["C", 0.8333, 0.1667, 0.1802], ["Si", 1.0, 0.5, 0.2219], ["Si", 0.1667, 0.8333, 0.2219], ["Si", 0.0, 0.0, 0.2219], ["Si", 0.1667, 0.3333, 0.2219], ["Si", 0.3333, 0.6667, 0.2219], ["Si", 0.3333, 0.1667, 0.2219], ["Si", 0.5, 0.5, 0.2219], ["Si", 0.6667, 0.8333, 0.2219], ["Si", 0.5, 1.0, 0.2219], ["Si", 0.6667, 0.3333, 0.2219], ["Si", 0.8333, 0.6667, 0.2219], ["Si", 0.8333, 0.1667, 0.2219], ["C", 0.1667, 0.6667, 0.2358], ["C", 0.3333, 0.0, 0.2358], ["C", 0.1667, 0.1667, 0.2358], ["C", 0.3333, 0.5, 0.2358], ["C", 0.5, 0.8333, 0.2358], ["C", 0.5, 0.3333, 0.2358], ["C", 0.6667, 0.6667, 0.2358], ["C", 0.8333, 0.0, 0.2358], ["C", 0.6667, 0.1667, 0.2358], ["C", 0.8333, 0.5, 0.2358], ["C", 0.0, 0.8333, 0.2358], ["C", 0.0, 0.3333, 0.2358], ["H", 0.1667, 0.6667, 0.2594], ["H", 0.3333, 0.0, 0.2594], ["H", 0.1667, 0.1667, 0.2594], ["H", 0.3333, 0.5, 0.2594], ["H", 0.5, 0.8333, 0.2594], ["H", 0.5, 0.3333, 0.2594], ["H", 0.6667, 0.6667, 0.2594], ["H", 0.8333, 0.0, 0.2594], ["H", 0.6667, 0.1667, 0.2594], ["H", 0.8333, 0.5, 0.2594], ["H", 0.0, 0.8333, 0.2594], ["H", 0.0, 0.3333, 0.2594], ["O", 0.0573, 0.9235, 0.8953], ["Nd", 0.8004, 0.3749, 0.6741], ["O", 0.1003, 0.653, 0.7661], ["Sc", 0.6842, 0.6855, 0.9414], ["O", 0.3395, 0.1675, 0.6416], ["O", 0.3484, 0.9238, 0.8492], ["O", 0.8583, 0.5297, 0.7158], ["Nd", 0.6574, 0.6869, 0.6812], ["O", 0.4914, 0.9854, 0.6388], ["Sc", 0.4998, 0.8618, 0.9319], ["O", 0.505, 0.5114, 0.6407], ["O", 0.9794, 0.3567, 0.9108], ["O", 0.6854, 0.2524, 0.7461], ["O", 0.7584, 0.6155, 0.9072], ["Nd", 0.1802, 0.6143, 0.675], ["O", 0.4999, 0.496, 0.8269], ["O", 0.4825, 0.3388, 0.7643], ["O", 0.8868, 0.0758, 0.8791], ["Nd", 0.3657, 0.4464, 0.7363], ["Sc", 0.6608, 0.0754, 0.8022], ["O", 0.1482, 0.3221, 0.9617], ["O", 0.3519, 0.1073, 0.9047], ["O", 0.8775, 0.2093, 0.7953], ["Nd", 0.9498, 0.3832, 0.7482], ["O", 0.3382, 0.6247, 0.7128], ["O", 0.0433, 0.8175, 0.8267], ["Nd", 0.8361, 0.4618, 0.9308], ["O", 0.1855, 0.3321, 0.643], ["O", 0.0172, 0.3888, 0.6978], ["Sc", 0.4656, 0.2897, 0.9306], ["O", 0.9925, 0.5016, 0.6406], ["O", 0.6369, 0.1386, 0.687], ["O", 0.4674, 0.0816, 0.7951], ["O", 0.7656, 0.7675, 0.8577], ["O", 0.6462, 0.6343, 0.7359], ["O", 0.6431, 0.8932, 0.6988], ["Sc", 0.8769, 0.8592, 0.8205], ["Sc", 0.9855, 0.6269, 0.8071], ["Nd", 0.0347, 0.1136, 0.7676], ["O", 0.9006, 0.8415, 0.6977], ["O", 0.4694, 0.9805, 0.963], ["Sc", 0.6645, 0.0616, 0.7265], ["O", 0.5971, 0.756, 0.9086], ["Nd", 0.338, 0.7684, 0.7488], ["O", 0.0417, 0.0658, 0.8207], ["O", 0.0074, 0.993, 0.9621], ["O", 0.6221, 0.3147, 0.8994], ["Nd", 0.9713, 0.7538, 0.7374], ["Sc", 0.5165, 0.1236, 0.8745], ["O", 0.1645, 0.3601, 0.7687], ["Sc", 0.4147, 0.1272, 0.7568], ["Nd", 0.2852, 0.5013, 0.8166], ["O", 0.669, 0.8465, 0.9631], ["Nd", 0.6083, 0.3711, 0.8126], ["O", 0.8912, 0.1401, 0.7311], ["O", 0.1087, 0.3239, 0.8497], ["O", 0.6719, 0.8339, 0.6397], ["O", 0.0278, 0.6216, 0.8887], ["Sc", 0.6697, 0.4442, 0.7391], ["O", 0.3677, 0.1833, 0.8423], ["O", 0.8337, 0.6699, 0.6427], ["Nd", 0.013, 0.1772, 0.6818], ["O", 0.3268, 0.1525, 0.963], ["Sc", 0.2539, 0.7318, 0.8679], ["O", 0.2971, 0.7746, 0.9134], ["Sc", 0.6412, 0.7659, 0.7652], ["O", 0.1493, 0.8085, 0.6975], ["O", 0.2324, 0.2446, 0.7016], ["O", 0.009, 0.0007, 0.6423], ["O", 0.6466, 0.328, 0.6386], ["O", 0.0288, 0.5231, 0.9634], ["Nd", 0.1968, 0.1658, 0.8742], ["O", 0.205, 0.0238, 0.7701], ["O", 0.4291, 0.64, 0.7751], ["O", 0.5152, 0.5038, 0.9609], ["O", 0.8368, 0.1658, 0.6421], ["O", 0.1191, 0.5837, 0.8315], ["Sc", 0.2716, 0.003, 0.8179], ["O", 0.8273, 0.5327, 0.8395], ["Nd", 0.9286, 0.4056, 0.8625], ["Sc", 0.3733, 0.3413, 0.6653], ["O", 0.3417, 0.67, 0.6402], ["O", 0.3542, 0.6752, 0.9633], ["O", 0.8165, 0.1724, 0.9641], ["O", 0.8537, 0.8498, 0.7767], ["O", 0.6037, 0.9349, 0.7649], ["Sc", 0.6568, 0.9924, 0.6608], ["O", 0.3473, 0.3696, 0.905], ["O", 0.646, 0.3316, 0.9625], ["O", 0.8041, 0.5259, 0.7774], ["O", 0.8428, 0.6648, 0.9634], ["O", 0.376, 0.639, 0.8627], ["Sc", 0.9189, 0.7257, 0.8765], ["O", 0.533, 0.419, 0.698], ["O", 0.7266, 0.9572, 0.8271], ["O", 0.425, 0.9947, 0.7267], ["Nd", 0.2137, 0.5105, 0.9279], ["Sc", 0.0074, 0.8295, 0.6633], ["Nd", 0.5396, 0.5555, 0.8753], ["O", 0.5831, 0.997, 0.8952], ["Nd", 0.1998, 0.9256, 0.933], ["O", 0.1817, 0.8406, 0.6406], ["Sc", 0.6884, 0.9101, 0.8724], ["Nd", 0.3703, 0.019, 0.6763], ["O", 0.6835, 0.207, 0.8408], ["Sc", 0.9302, 0.1528, 0.8349], ["Nd", 0.9404, 0.1341, 0.9317]]}, "definitions": "The barrier for holes is the channel's valence edge less the insulator's, and that for electrons is the insulator's conduction edge less the channel's. By our own rule, the glass's valence edge passes over one filled level for every 20 anions, which in oxides usually puts it 0.2 to 0.7 eV under the highest, and with nitrogen can put it further. Its conduction edge passes over up to as many empty levels that are spread over fewer than ten atoms.", "run_times": ["r²SCAN and HSE06 on the channel's crystal in our DFT code (8 atoms): 8 s on 16 vCPUs (Intel Xeon).", "melt, quench and vibrations of the glass with PET-MAD, 6 runs (100 atoms): 2,525 to 7,124 s each on 4 vCPUs (AMD EPYC).", "r²SCAN relaxation of the glass in our DFT code, 6 runs (100 atoms): 123 to 867 s each on 16 vCPUs (AMD EPYC, Intel Xeon).", "levels of the glass in our DFT code, once with HSE06 and twice with dielectric-dependent PBE0, 6 runs (100 atoms): 252 to 1,923 s each on 16 vCPUs (AMD EPYC).", "melt and quench of the insulator on the channel with PET-MAD, 10 runs (275 atoms): 796 to 2,896 s each on 16 vCPUs (AMD EPYC, Intel Xeon).", "r²SCAN relaxation of the stack in our DFT code, 10 runs (371 atoms): 306 to 599 s each on 16 vCPUs (Intel Xeon)."]}